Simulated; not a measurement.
{"formula": "Mg5Pd4Zn4", "space_group": "I4/m", "property": "electric field gradients and quadrupole couplings", "method": {"name": "r²SCAN", "program": "our DFT code", "known_error": "In our tests on 74 crystals, 83 quadrupole couplings of various elements lay typically 10% from the measured ones, and within 25% four times in five, though small ones can be far off."}, "notes": ["The gradients are for atoms at rest. Vzz is the tensor's principal value of largest size. A coupling is the size of eQVzz/h, for the isotope's tabulated quadrupole moment Q (Stone, IAEA, INDC(NDS)-0833, 2021). A site's number counts its element's sites in the structure's order.", "The gradient at Pd is what is left of large parts that cancel. In our repeats of gradients over 0.3 × 10²¹ V/m² that passed our other checks, our DFT code's and VASP's sizes differed by over a quarter at 3 of 36 sites of Pd and 12 of 55 of Pt."], "caution": "Some of these results are doubtful; see the notes after them.", "structure": {"cell": {"a": 10.584, "c": 3.876}, "sites": [["Mg", "2a", 0, 0, 0], ["Mg", "8h", 0.2909, 0.3687, 0], ["Pd", "8h", 0.0573, 0.2388, 0], ["Zn", "8h", 0.1041, 0.5774, 0]], "relaxed_in": "r²SCAN", "starting_structure": "a calculated one from the Alexandria database"}, "values": {"sites": {"Mg1": {"Vzz_1e21_V_per_m2": 3.1, "asymmetry": 0.0, "isotope": "25Mg", "quadrupole_coupling_size_MHz": 14.9, "highest_NQR_line_MHz": 4.48}, "Mg2": {"Vzz_1e21_V_per_m2": 0.52, "asymmetry": 0.41, "isotope": "25Mg", "quadrupole_coupling_size_MHz": 2.52, "highest_NQR_line_MHz": 0.734}, "Pd": {"Vzz_1e21_V_per_m2": 2.92, "asymmetry": 0.62, "isotope": "105Pd", "quadrupole_coupling_size_MHz": 46.6, "highest_NQR_line_MHz": 13.1}, "Zn": {"Vzz_1e21_V_per_m2": 4.67, "asymmetry": 0.51, "Vzz_axis": "at right angles to c", "isotope": "67Zn", "quadrupole_coupling_size_MHz": 13.8, "highest_NQR_line_MHz": 3.95}}}, "ground_state": {"method": "r²SCAN", "program": "our DFT code", "energy_above_hull_meV_per_atom": 72, "magnetic_order": "none"}, "notes_on_the_results": {"notes": ["At Mg1, Mg2 and Pd, a coarser mesh of k-points may change the gradient by up to a quarter, or by 0.04 × 10²¹ V/m² where it is small."]}, "run_times": {"this_property": ["Our DFT code, r²SCAN single point with electric field gradients, 2 runs (13 atoms): 11 s (648 k-points) and 25 s (1,029 k-points) on 16 vCPUs."]}}